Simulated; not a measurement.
{"formula": "C12H18Dy2N2NiO20", "space_group": "P-1", "property": "refractive index and optical absorption", "method": {"name": "r²SCAN+U+rVV10 by independent particles, moved to HSE06's gap, without excitons, local fields, phonons or spin–orbit coupling", "program": "our DFT code", "known_error": "We have no test on magnets or with 4f electrons held in the core, and in our tests on 54 other crystals with direct gaps over 1.2 eV, it missed the refractive index measured below the gap by 3% on average."}, "notes": ["In a magnet one shift for all transitions is crude, and those within an ion's own shell, which colour many such crystals, are missing. The 4f electrons of Dy are held in the core, so every transition from or to them is missing, and the real crystal can absorb light below these onsets.", "The onsets share the error of HSE06's gap. In our tests on 44 magnetic insulators of 3d metals, HSE06 missed the measured gap, mostly an edge of absorption, by 0.7 eV on average, and was usually too wide.", "Coordinates of k are in the reciprocal axes of the conventional cell.", "The remaining notes are on the crystal's structure and ground state.", "Dy is calculated as trivalent, with its 4f electrons held in the core, so their moment and levels are left out. Its PAW file is pslibrary's, regenerated with an added f projector that was set by agreement with VASP.", "In our tests on oxides of divalent Mn or Ni, the gap in r²SCAN with a U was mostly too narrow, by up to 1.8 eV.", "r²SCAN+U+rVV10 can choose the wrong magnetic order, or give one to a crystal that really has none."], "caution": "Some of these results are doubtful; see the notes after them.", "values": {"refractive_index_at_long_wavelengths": 1.58, "electronic_permittivity": 2.49, "refractive_index_at_589_nm": 1.59, "refractive_index_at_589_nm_by_polarisation": {"at 15° from b": 1.51, "at 39° from a": 1.59, "at 37° from c": 1.68}, "birefringence_at_long_wavelengths": 0.163, "birefringence_at_589_nm": 0.173, "abbe_number": 54, "onset_of_direct_absorption_at_1_per_μm_eV": 5.49, "onset_above_band_gap_eV": 0.94, "onset_of_direct_absorption_at_10_per_μm_eV": 6.49, "direct_absorption_at_589_nm_per_μm": 0, "efficiency_of_an_ideal_solar_cell_0.5_μm_thick_by_direct_absorption_percent": 0.0}, "structure": {"cell": {"a": 7.282, "b": 8.289, "c": 9.703, "alpha": 80.05, "beta": 84.28, "gamma": 84.54}, "sites": [["N", "2i", 0.098, 0.056, 0.1779], ["H", "2i", 0.0102, 0.9843, 0.3949], ["H", "2i", 0.1184, 0.1764, 0.1725], ["H", "2i", 0.1508, 0.8851, 0.7057], ["H", "2i", 0.1597, 0.3556, 0.3186], ["H", "2i", 0.2505, 0.2496, 0.4478], ["H", "2i", 0.2728, 0.8717, 0.2942], ["H", "2i", 0.3829, 0.0446, 0.2074], ["H", "2i", 0.3837, 0.7183, 0.8788], ["H", "2i", 0.4567, 0.3213, 0.2404], ["Dy", "2i", 0.3131, 0.4017, 0.7894], ["Ni", "1a", 0, 0, 0], ["C", "2i", 0.0453, 0.9881, 0.708], ["C", "2i", 0.0584, 0.4614, 0.0612], ["C", "2i", 0.139, 0.1348, 0.7316], ["C", "2i", 0.2784, 0.9623, 0.1977], ["C", "2i", 0.348, 0.8676, 0.0807], ["C", "2i", 0.4083, 0.5474, 0.4757], ["O", "2i", 0.0204, 0.5446, 0.8164], ["O", "2i", 0.106, 0.1828, 0.8504], ["O", "2i", 0.2202, 0.4078, 0.0299], ["O", "2i", 0.2474, 0.8622, -0.0169], ["O", "2i", 0.2486, 0.2073, 0.6388], ["O", "2i", 0.2575, 0.271, 0.3455], ["O", "2i", 0.2745, 0.5533, 0.5665], ["O", "2i", 0.4102, 0.6109, 0.3484], ["O", "2i", 0.4247, 0.6458, 0.8104], ["O", "2i", 0.5077, 0.7963, 0.086]], "relaxed_in": "r²SCAN+U+rVV10 (U = 2.4 eV on Ni)", "starting_structure": "a measured one from the Crystallography Open Database"}, "ground_state": {"method": "r²SCAN+U+rVV10", "program": "our DFT code", "energy_above_hull_meV_per_atom": 108, "magnetic_order_without_4f_moments": "ferromagnetic", "kind_of_order_is_decided_in_this_method": false}, "notes_on_the_results": {"notes": ["Every transition is moved up by 1.25 eV, which makes the least direct gap 4.56 eV, as in HSE06. That is also its band gap, to within 0.02 eV.", "The transition across r²SCAN+U+rVV10's least direct gap, at the zone-boundary point k = (0.5, 0, 0.5), is forbidden or nearly so: its Kane energy 2|p|²/m is under 0.01 eV. The first transition at that point whose mean Kane energy is 1 eV or more lies 2.45 eV higher.", "Direct absorption that is under 1 per μm, but can still matter in a thick piece, begins at the least direct gap of 4.56 eV.", "Some polarisation reaches 1 per μm at 4.94 eV, but from 5.19 to 5.46 eV none does, and only at 6.39 eV do they all. The first polarisation lies at 44° from c and the last at 45° from b, 86° apart. In between, the strongest absorption falls back to 0.00 per μm, at 5.36 eV.", "Up to 12 eV, the mean ε₂, smoothed, has peaks of 1.4 at 7.0 eV, 1.4 at 8.2 eV, 1.9 at 9.5 eV and 2.1 at 10.1 eV.", "A weaker band lies below the main absorption, and the onset at 1 per μm may be either's.", "The remaining notes are on the crystal's structure and ground state.", "The magnetic order is undecided, since the lowest states are too close to rank with confidence. The spins lie 7.3 Å or more apart and hardly couple, so they would be paramagnetic at all but the lowest temperatures."]}, "run_times": {"this_property": ["Our DFT code, HSE06 single point with band energies (55 atoms, 12 k-points, bands at 6 k-points, spin-polarised): 18 min on 16 vCPUs (AMD EPYC).", "Our DFT code, r²SCAN+U+rVV10 single point with independent-particle optics, 2 runs (55 atoms, 90 k-points, spin-polarised): 2.3 min (1 k-point for the optics, 93 empty bands) and 44 min (151 empty bands) on 16 vCPUs (AMD EPYC).", "Together these used 17 vCPU-hours."]}}